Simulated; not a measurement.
{"formula": "FeSiO3", "space_group": "Pbca", "property": "relaxed structure and ground state", "method": {"name": "HSEsol", "program": "dft", "in_general": "The crystal is relaxed with density functional theory in a plane-wave PAW code, using HSEsol, a hybrid of PBEsol with a quarter of exact exchange at short range, with spin. DFT starts from a learned potential's guess (PET-MAD or PET-OMat) where that lies near the starting structure, and from the starting structure too where the guess goes far. A few collinear magnetic orders are tried wherever a moment survives, and the relaxation keeps the starting symmetry unless such an order lowers it. All this is at 0 K, for perfectly ordered crystals, without zero-point energy, spin–orbit coupling, a Hubbard U or long-range dispersion forces. Here r²SCAN relaxes each crystal first and searches its magnetic orders. HSEsol then relaxes it again on a coarser k-mesh, and its energy is corrected to the usual mesh by the change that r²SCAN shows between the two. In HSE06, where we tested it, that leaves an error of about 2 meV per atom in an insulator, and up to 20 in a metal. Where both functionals give a crystal no moments and a gap of over 0.15 eV, and r²SCAN shows that the coarser mesh displaces its structure, that is corrected in the same way.", "caveats": ["HSEsol keeps HSE06's screening length, which HSE06's authors chose partly by its agreement with 13 solids' measured band gaps, and this crystal may have been among them."]}, "structure": {"cell": {"a": 5.219, "b": 18.3, "c": 9.009}, "sites": [["Fe", "8c", 0.1264, 0.1245, 0.1555], ["Fe", "8c", 0.1288, 0.1226, 0.5097], ["Si", "8c", 0.0524, 0.726, 0.6606], ["Si", "8c", 0.2141, 0.0266, 0.8337], ["O", "8c", 0.0399, 0.6862, 0.159], ["O", "8c", 0.0569, 0.6857, 0.5029], ["O", "8c", 0.0825, 0.5523, 0.7026], ["O", "8c", 0.1773, 0.1963, 0.7325], ["O", "8c", 0.1907, 0.5665, 0.9813], ["O", "8c", 0.2164, 0.5619, 0.3338]], "relaxed_in": "HSEsol", "starting_structure": "a measured one from the Crystallography Open Database", "before_relaxation": {"space_group": "Pbca", "cell": {"a": 5.239, "b": 18.417, "c": 9.073}, "sites": [["Fe", "8c", 0.1259, 0.1242, 0.1539], ["Fe", "8c", 0.1338, 0.1223, 0.5145], ["Si", "8c", 0.0486, 0.7276, 0.661], ["Si", "8c", 0.211, 0.0268, 0.8346], ["O", "8c", 0.039, 0.6847, 0.166], ["O", "8c", 0.06, 0.6881, 0.5039], ["O", "8c", 0.084, 0.5523, 0.7027], ["O", "8c", 0.182, 0.1977, 0.736], ["O", "8c", 0.193, 0.567, 0.9804], ["O", "8c", 0.215, 0.5611, 0.3374]]}}, "values": {"volume_Å3_per_atom": 10.76, "density_g_per_cm3": 4.07, "formation_energy_eV_per_atom": -2.434, "band_gap_eV": 3.07, "least_direct_gap_eV": 3.07, "magnetic_order": "antiferromagnetic", "net_spin_moment_μB_per_formula_unit": 0.0, "largest_atomic_spin_moment_μB": 3.46}, "measured": ["Measured at an unlisted temperature: a = 5.239 Å, b = 18.417 Å and c = 9.073 Å (Hugh-Jones et al., Physics and Chemistry of Minerals, 1997; COD 9006422). That crystal was made under high pressure. The relaxed volume is 1.7% smaller. In the measured cell, the relaxed fractional coordinates put every atom within 0.07 Å of its measured place."], "notes_on_the_results": {"notes": ["Relaxed FeSiO₃: space group Pbca, 80 atoms in the primitive cell, 10.76 Å³ per atom, 4.07 g/cm³", "Neighbours: Fe1 has 6 O at 2.05 to 2.20 Å [FeO₆ octahedron, angles 82 to 98°]. Fe2 has 6 O (4 at 1.96 to 2.11 and 2 at 2.43 to 2.63 Å) [1 more O at 3.10 Å]. Si1 and Si2 have 4 O at 1.60 to 1.66 Å [SiO₄ tetrahedron, angles 101 to 117°]. O1 and O6 have 1 Si at 1.61 to 1.62 Å and 3 Fe at 2.08 to 2.20 Å. O2 and O5 have 1 Si at 1.60 Å and 2 Fe at 1.96 to 2.12 Å. O3 and O4 have 2 Si at 1.63 to 1.66 Å (131 to 139° apart) and 1 Fe at 2.43 to 2.63 Å. The shortest Fe–Si distance is 2.86 Å, Fe–Fe 2.99 Å and Si–Si 3.01 Å.", "Formation energy: −2.434 eV per atom, from ferromagnetic bcc Fe (space group Im-3m), Si (space group Fd-3m) and O₂ molecules.", "Magnetism: antiferromagnetic, with no net moment. Spins are parallel out to 3.19 Å, and opposed in all of the Fe2–Fe2 pairs at 4.69 Å and in all of the Fe1–Fe2 pairs at 4.81 Å. The spins form alternating (010) layers, 4.6 Å apart. The moments within atomic spheres, whose radii are about 0.4 of each atom's shortest bond and so grow with it, are Fe1 ±3.46, Fe2 ±3.34, O1 ±0.08, O2 ±0.07, O5 ±0.06, O6 ±0.09 μB. r²SCAN searched the magnetic orders from 79 collinear starts, and its best with opposed spins was then relaxed in HSEsol, as were parallel spins. In HSEsol it lies 1.7 meV per Fe below them. In r²SCAN itself, the best order with opposed spins lies 2.5 meV per Fe below parallel spins.", "r²SCAN had relaxed the crystal to 10.95 Å³ per atom.", "Band gap (HSEsol): 3.07 eV, direct, at Γ. On this structure r²SCAN's gap is 0.87 eV, and direct."]}, "run_times": {"this_calculation": ["The learned potential PET-OMat, first guess at the structure, which DFT may not use (80 atoms): 17 s on 4 vCPUs (AMD EPYC).", "r²SCAN single point, 86 runs (80 atoms): from 13 s (18 k-points, light settings) to 4.2 min (18 k-points, spin-polarised, light settings) on 16 vCPUs, summing to 1.7 h.", "r²SCAN single point, 2 runs (80 atoms, 4 k-points, spin-polarised): 50 to 91 s each on 4 vCPUs.", "r²SCAN relaxation (80 atoms, 24 k-points, spin-polarised, 10 steps): 2.7 min on 16 vCPUs (AMD EPYC).", "HSEsol single point, 5 runs (80 atoms, spin-polarised): from 9.9 min to 28 min (both of those: 4 k-points) on 32 vCPUs, summing to 87 min.", "PBEsol+U single point, 4 runs (80 atoms, 6 k-points, spin-polarised): 82 s to 5.9 min each on 4 vCPUs, summing to 15 min.", "PBEsol+U search for the lowest filling of the orbitals, 2 runs (80 atoms, 6 k-points, spin-polarised, light settings): 4.0 to 4.7 min each on 16 vCPUs (AMD EPYC).", "HSEsol relaxation, 2 runs (80 atoms, 4 k-points, spin-polarised, 8 steps): 60 min to 2.7 h each on 32 vCPUs.", "r²SCAN single point with band energies, 2 runs (80 atoms, 40 k-points, spin-polarised): 8.7 min (bands at 72 k-points) and 11 min (bands at 6 k-points) on 16 vCPUs (Intel Xeon).", "Together these used 200 vCPU-hours."]}}